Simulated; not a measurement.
{"formula": "Cu2HgSiSe2S2", "space_group": "C2", "property": "quasiparticle band gap", "method": {"name": "G₀W₀ from r²SCAN with the DFT code's correction for the incomplete basis, without phonons or spin–orbit coupling, but for the values that name the coupling", "program": "The DFT code, with the basis correction from", "known_error": "In our tests on 40 compounds of Cu, G₀W₀ from r²SCAN with the basis correction and the self-energy's diagonal alone missed 26 measured band gaps by 0.3 eV on average (by 14% in the median) and by 0.8 at worst, and was too wide in 6 and too narrow in 20. It lay from 0.19 eV below to 0.78 eV above the 14 measured optical gaps, which excitons can lower, and differed from them by 7% in the median. Spin–orbit coupling was included in those tests."}, "notes": ["For the gap with spin–orbit coupling, each band edge is moved as the coupling moves it in r²SCAN."], "values": {"band_gap_eV": 1.13, "gap_type": "direct", "valence_top_at": "Γ", "conduction_bottom_at": "Γ", "least_direct_gap_eV": 1.13, "numerical_error_eV": 0.25, "quasiparticle_weight_at_valence_top": 0.7, "quasiparticle_weight_at_conduction_bottom": 0.77, "gap_between_the_same_states_in_r²SCAN_eV": 0.44, "gap_between_the_same_states_with_bare_exchange_eV": 8.1, "band_gap_with_spin_orbit_eV": 1.13, "least_direct_gap_with_spin_orbit_eV": 1.13}, "structure": {"cell": {"a": 11.9, "b": 5.605, "c": 5.613, "beta": 117.3}, "sites": [["Cu", "4c", 0.2502, 0, 0.2799], ["Hg", "2a", 0, 0.506, 0], ["Si", "2b", 0, 0.0208, 0.5], ["Se", "4c", 0.1362, 0.79, 0.8533], ["S", "4c", 0.1277, 0.2273, 0.4072]], "relaxed_in": "r²SCAN", "starting_structure": "a calculated one from the Open Quantum Materials Database"}, "ground_state": {"method": "r²SCAN", "program": "dft", "energy_above_hull_meV_per_atom": 21, "band_gap_eV": 0.44, "band_gap_with_spin_orbit_eV": 0.44, "magnetic_order": "none"}, "notes_on_the_results": {"notes": ["On 216 k-points, with the screening and the empty bands cut off at 100 eV, G₀W₀'s gap is an unconverged 0.78 eV between the final edge states. Extrapolating the mesh, from 72 and 216 points, changes that by +0.04 eV. The DFT code's own correction for the incomplete basis, taken from two further runs on 72 k-points, one without it and one with it and with the program's own choice of bands and screening cutoff, changes it by +0.31 eV. The numerical error is about ±0.25 eV, mostly from the basis. The basis's share of that error isn't measured for this crystal, but is taken as 40% of the correction, and at least 0.25 eV.", "The compact d levels of Cu converge very slowly with the basis in GW, so where they form a band edge, the gap rests on the DFT code's correction for that basis, and may be off by a few tenths of an eV.", "Spin–orbit coupling changes r²SCAN's gap by under 0.02 eV.", "With the coupling, r²SCAN's least direct gap is 0.44 eV. Its bands are taken not to be inverted, since the states on the gap's two sides don't exchange their weights on the elements.", "As is usual, this G₀W₀ takes only the self-energy's diagonal, and linearises the quasiparticle equation. The weights Z are from the runs without the basis correction.", "The DFT code gives the quasiparticle levels and their correction for the basis, and our own scripts extrapolate them in k-points and interpolate them onto a denser mesh of k-points."]}, "run_times": {"this_property": ["G₀W₀@r²SCAN quasiparticle energies with their ground state (8 atoms, 32 k-points, 431 bands, 100 eV screening cutoff): 45 s on 4 vCPUs (AMD EPYC).", "G₀W₀@r²SCAN quasiparticle energies with their ground state (8 atoms, 72 k-points, 431 bands, 100 eV screening cutoff): 42 s on 16 vCPUs (AMD EPYC).", "G₀W₀@r²SCAN quasiparticle energies with their ground state (8 atoms, 6×6×6 k-mesh, 431 bands, 100 eV screening cutoff): 1.9 min on 60 vCPUs (AMD EPYC).", "r²SCAN single point with band energies, 4 runs (8 atoms): from 8 s (96 k-points, bands at 7 k-points) to 23 s (128 k-points, bands at 52 k-points) on 4 vCPUs (AMD EPYC), summing to 59 s.", "G₀W₀@r²SCAN quasiparticle energies without the basis correction, with their ground state (8 atoms, 72 k-points, 431 bands, 100 eV screening cutoff): 1.8 min on 4 vCPUs (Intel Xeon).", "G₀W₀@r²SCAN quasiparticle energies with the basis correction, with their ground state (8 atoms, 72 k-points, 279 bands, 100 eV screening cutoff): 1.8 min on 4 vCPUs (Intel Xeon).", "r²SCAN+SOC single point with band energies, 2 runs (8 atoms, 96 k-points): 16 s (bands at 7 k-points) and 19 s (with a search for the band edges over many further k-points) on 16 vCPUs (Intel Xeon).", "Together these used 2.6 vCPU-hours."]}}